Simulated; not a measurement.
{"formula": "CaWO4", "space_group": "P2/c", "property": "phonon spectrum", "method": {"name": "harmonic phonons by finite displacements in r²SCAN", "program": "The DFT code for the forces and phonopy 4.13 for the interpolation, with our own scripts for the force constants and sums", "known_error": "In our tests of r²SCAN on insulators without moments, the highest optical frequency at Γ, without any longitudinal shift, was typically 1.3% from the measured one (91 crystals) and the entropy at 298 K 1.2% (62), with nine in ten within about 6 and 4%, but one soft polar mode was 30% too low."}, "notes": ["The force constants are from frozen waves at 8 distinct wavevectors, on a superlattice that is at least 10 Å across.", "The LO–TO splitting is from Born charges and ε∞ found by perturbation theory with r²SCAN.", "The optical frequencies at Γ are without the shift of the longitudinal modes.", "The sums over the modes are given whether or not the crystal survives to each temperature, and leave out anharmonicity and thermal expansion.", "An instability between the calculated wavevectors could be missed, as could a weak one to a uniform strain.", "The Debye temperature is that of a Debye spectrum with the same mean frequency, and can lie far from the usual one, which rests on the sound waves.", "Wavevectors q are in the reciprocal axes of the conventional cell.", "The values leave out spin–orbit coupling.", "The remaining notes are on the crystal's structure and ground state.", "In a wide-gap oxide of Ti, V, Nb, Ta, Mo or W, the gap in r²SCAN is typically 0 to 15% below the measured edge of absorption, by our tests."], "caution": "Some of these results are doubtful; see the notes after them.", "structure": {"cell": {"a": 5.161, "b": 5.713, "c": 5.189, "beta": 94.28}, "sites": [["Ca", "2e", 0, 0.2209, 0.25], ["W", "2f", 0.5, 0.6844, 0.25], ["O", "4g", 0.2647, 0.1157, 0.6121], ["O", "4g", 0.2901, 0.4169, 0.0164]], "relaxed_in": "r²SCAN", "starting_structure": "a guess, made by putting other elements into another crystal's structure, and relaxing or resizing it with learned potentials"}, "values": {"has_imaginary_modes": false, "highest_frequency_cm-1": 926, "optical_frequencies_at_gamma_cm-1": [81, 89, 89, 115, 156, 178, 197, 206, 215, 226, 247, 266, 274, 281, 295, 309, 313, 343, 369, 389, 415, 423, 486, 522, 544, 582, 683, 688, 714, 796, 803, 883, 911], "highest_longitudinal_frequency_at_gamma_cm-1": 926, "frequencies_at_zone_boundary_cm-1": {"q = (0, 1/2, 0)": [32, 59, 67, 89, 118, 133, 139, 145, 169, 172, 223, 227, 233, 238, 254, 274, 299, 308, 309, 330, 342, 355, 425, 425, 432, 490, 515, 548, 582, 688, 723, 749, 795, 798, 919, 920], "q = (1/2, 0, 0)": [46, 54, 84, 97, 113, 127, 154, 173, 185, 193, 201, 235, 235, 244, 259, 266, 267, 289, 300, 331, 355, 385, 400, 429, 431, 455, 525, 544, 626, 683, 685, 705, 790, 888, 903, 912], "q = (1/2, 1/2, 0)": [54, 75, 80, 94, 125, 146, 164, 165, 185, 192, 221, 233, 237, 242, 251, 262, 263, 292, 317, 330, 350, 357, 408, 431, 434, 450, 518, 547, 645, 683, 692, 715, 800, 877, 881, 913], "q = (0, 1/2, 1/2)": [65, 65, 111, 111, 137, 137, 160, 160, 181, 181, 215, 215, 236, 236, 261, 261, 289, 289, 311, 311, 365, 365, 428, 428, 444, 444, 532, 532, 653, 653, 715, 715, 818, 818, 905, 905], "q = (1/2, 0, 1/2)": [65, 65, 83, 83, 134, 134, 162, 162, 185, 185, 203, 203, 223, 223, 267, 267, 300, 300, 333, 333, 358, 358, 406, 406, 446, 446, 541, 541, 651, 651, 715, 715, 829, 829, 897, 897], "q = (0, 0, 1/2)": [72, 72, 100, 100, 125, 125, 151, 151, 178, 178, 223, 223, 239, 239, 254, 254, 284, 284, 325, 325, 359, 359, 391, 391, 456, 456, 536, 536, 688, 688, 711, 711, 829, 829, 894, 894], "q = (1/2, 1/2, 1/2)": [75, 75, 85, 85, 144, 144, 151, 151, 193, 193, 201, 201, 215, 215, 272, 272, 293, 293, 333, 333, 359, 359, 428, 428, 441, 441, 533, 533, 648, 648, 724, 724, 816, 816, 898, 898]}, "dispersion_cm-1": {"(ζ, 0, 0)": {"ζ = 0": [0, 0, 0, 80, 89, 115, 123, 156, 178, 197, 206, 226, 229, 247, 266, 274, 281, 295, 313, 343, 369, 369, 389, 415, 440, 486, 522, 544, 609, 683, 688, 714, 796, 883, 908, 911], "ζ = 1/4*": [24, 40, 70, 89, 100, 120, 145, 154, 190, 194, 206, 206, 242, 247, 268, 270, 282, 288, 299, 350, 352, 378, 395, 423, 436, 470, 524, 544, 617, 682, 687, 710, 793, 885, 906, 911], "ζ = 1/2": [46, 54, 84, 97, 113, 127, 154, 173, 185, 193, 201, 235, 235, 244, 259, 266, 267, 289, 300, 331, 355, 385, 400, 429, 431, 455, 525, 544, 626, 683, 685, 705, 790, 888, 903, 912]}, "(0, ζ, 0)": {"ζ = 0": [0, 0, 0, 80, 89, 89, 115, 178, 181, 197, 206, 215, 226, 247, 270, 274, 281, 295, 309, 313, 348, 369, 415, 423, 450, 502, 522, 544, 582, 688, 714, 757, 796, 803, 911, 926], "ζ = 1/4*": [19, 44, 57, 68, 112, 114, 120, 165, 169, 193, 212, 221, 228, 252, 253, 276, 295, 299, 308, 316, 351, 360, 417, 423, 444, 496, 519, 546, 582, 688, 718, 753, 795, 801, 914, 924], "ζ = 1/2": [32, 59, 67, 89, 118, 133, 139, 145, 169, 172, 223, 227, 233, 238, 254, 274, 299, 308, 309, 330, 342, 355, 425, 425, 432, 490, 515, 548, 582, 688, 723, 749, 795, 798, 919, 920]}, "(0, 0, ζ)": {"ζ = 0": [0, 0, 0, 80, 89, 92, 115, 156, 178, 197, 206, 219, 226, 251, 266, 274, 281, 302, 313, 343, 369, 370, 389, 415, 434, 486, 522, 544, 683, 688, 713, 714, 796, 851, 883, 911], "ζ = 1/4*": [45, 49, 86, 98, 104, 111, 123, 145, 175, 196, 212, 223, 230, 244, 253, 279, 286, 300, 301, 340, 360, 370, 392, 397, 445, 474, 526, 543, 678, 702, 705, 713, 807, 846, 885, 905], "ζ = 1/2": [72, 72, 100, 100, 125, 125, 151, 151, 178, 178, 223, 223, 239, 239, 254, 254, 284, 284, 325, 325, 359, 359, 391, 391, 456, 456, 536, 536, 688, 688, 711, 711, 829, 829, 894, 894]}}, "density_of_states": {"bin_width_cm-1": 50, "percent_of_modes": [1, 9, 8, 10, 11, 11, 7, 6, 8, 2, 6, 0, 2, 4, 5, 2, 3, 3, 4]}, "mean_frequency_cm-1": 377, "mean_frequency_by_element_cm-1": {"Ca": 217, "W": 192, "O": 464}, "debye_temperature_of_the_mean_frequency_K": 724, "widest_gap_cm-1": 34, "branch_groups": [{"branches": 26, "range_cm-1": [0, 502], "kinetic_energy_percent": {"O": 56, "Ca": 23, "W": 21}}, {"branches": 2, "range_cm-1": [515, 548], "kinetic_energy_percent": {"O": 98}}, {"branches": 4, "range_cm-1": [582, 773], "kinetic_energy_percent": {"O": 94}}, {"branches": 4, "range_cm-1": [790, 926], "kinetic_energy_percent": {"O": 94}}], "zero_point_energy_meV_per_atom": 70.2, "vibrational_free_energy_meV_per_atom": {"50 K": 70, "100 K": 68, "200 K": 58, "298 K": 41, "600 K": -47, "1000 K": -218}, "vibrational_entropy_J_per_K_mol_atoms": {"50 K": 1.7, "100 K": 5.5, "200 K": 13.5, "298 K": 20.2, "600 K": 34.8, "1000 K": 46.9}, "isochoric_heat_capacity_J_per_K_mol_atoms": {"50 K": 3.2, "100 K": 8.2, "200 K": 14.9, "298 K": 18.6, "600 K": 22.8, "1000 K": 24.1}, "isochoric_specific_heat_at_298_K_J_per_g_K": 0.387, "mean_on_site_force_constant_N_per_m": {"Ca": 130, "W": 791, "O": 258}, "rms_displacement_along_one_axis_at_298_K_Å": null, "rms_displacement_along_one_axis_at_0_K_Å": null, "rms_displacement_by_axis_at_298_K_Å": null}, "measured": ["Measured on CaWO4 (I41/a): Debye temperature 246.5 K (from elastic constants extrapolated to 0 K, counting 2 ions (Ca, WO4) per formula unit).", "Measured on CaWO4 (tetragonal, I41/a): Debye temperature 349.5 K (293 K, from elastic constants, Hill average of single-crystal elastic constants).", "Measured on CaWO4 (tetragonal, I41/a): Debye temperature 349.1 K (293 K, from elastic constants, Hill average of single-crystal elastic constants).", "Measured on CaWO4 (I41/a): heat capacity 27.9 cal/(mol K) (292 to 322 K, mean over range).", "Measured on CaWO4 (tetragonal, I41/a): heat capacity 113.3 J/(mol K) (293 K).", "Measured on CaWO4 (I41/a): highest zone-centre phonon 911 cm⁻¹ (room-temperature Raman scattering).", "Measured on CaWO4 (scheelite, I41/a): highest zone-centre phonon 912 cm⁻¹ (single crystal, Raman, Ag mode).", "Measured on CaWO4 (I41/a): standard entropy 126.4 J/(mol K) (298.15 K, evaluated compilation).", "Measured on CaWO4 (tetragonal, I41/a): standard entropy 126 J/(mol K).", "Measured on CaWO4 (I41/a): standard entropy 126.4 J/(mol K), or 21.07 J/(K·mol of atoms) (298.15 K, evaluated compilation)."], "ground_state": {"method": "r²SCAN", "program": "dft", "energy_above_hull_meV_per_atom": 33, "magnetic_order": "none"}, "notes_on_the_results": {"notes": ["No mode is imaginary at the wavevectors that were calculated. Between them the interpolation dips to 15i cm⁻¹ in a few modes, which is probably its own error. Calculated directly at q = (1/8, 0, 1/8), where it gave 11i, the lowest mode is 20 cm⁻¹.", "The zone's boundary is listed only where a wave doubles the cell. The softest mode there has 71% of its kinetic energy on W, 17% on Ca and 12% on O.", "The displacements are unsettled and may be far off, and the sums at 50 to 200 K are less sure than the rest, since they rest on the longest waves, which the interpolation makes too soft.", "The dispersion's lines are in the reciprocal axes of the conventional cell, and run from Γ up to the wave that doubles the primitive cell. A point with * is interpolated, which is least sure for the lowest branches, and can make a real mode imaginary. At ζ = 0 the longitudinal modes have their shift for that direction. Here the interpolation may well make the lowest modes too soft.", "The remaining notes are on the crystal's structure and ground state.", "The crystal lies 33 meV per atom above another structure of this formula, a measured one (COD 9009627) in space group I4_1/a."]}, "run_times": {"this_property": ["r²SCAN single point, 86 runs: from 10 s (12 atoms, 64 k-points) to 31 s (24 atoms, 32 k-points) on 4 vCPUs (AMD EPYC), summing to 30 min.", "r²SCAN single point, 10 runs (96 atoms, 12 k-points): 32 to 59 s each on 16 vCPUs, summing to 7.5 min.", "r²SCAN DFPT permittivity and Born charges with their ground state (12 atoms, 60 k-points, further k-points of its own for the field's response): 10 s on 16 vCPUs (AMD EPYC).", "phonopy, phonon spectrum and thermal properties from given force constants (12 atoms): 4 s on 4 vCPUs (AMD EPYC).", "phonopy, phonon density of states from given force constants (12 atoms): 3 s on 4 vCPUs (AMD EPYC).", "phonopy, phonon dispersion from given force constants (12 atoms): 2 s on 4 vCPUs (AMD EPYC).", "Together these used 4.1 vCPU-hours."]}}